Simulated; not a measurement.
{"formula": "Y4RuIr2", "space_group": "R-3m", "property": "orbital make-up of the electronic states", "method": {"name": "r²SCAN, with Löwdin's projections of the states", "program": "our DFT code", "known_error": "In our tests on 61 crystals, our DFT code and VASP agreed within 0.05 eV on a centre and 1 point on a share nine times in ten, but another choice of orbitals often changes a share by 10 to 60% of itself, and typically moves a centre by 0.1 eV, or by 0.3 for an early metal's d and 0.7 for a metal's p."}, "notes": ["Our DFT code projects the states on free atoms' orbitals, made orthogonal by Löwdin's method, and our own script averages over energy, so counts and shares are approximate.", "A shell's centre is the mean energy of the middle 80% of its filled states, over all its element's atoms, and its marks are the means around their 10% and 90% points. Its count includes its share of the bonds, so a formally empty shell has one too.", "Energies are from the Fermi level, and states are counted down to −12 eV, or −17 for Y 4d. A shell may have gaps between its marks, so its centre is a mean and needn't be a level. Weight in a distant band can pull a mark far out, and the centre too.", "Densities of states are of both spins, and are converged to about 5%, except beside narrow peaks and in dips. Those at the Fermi level are averaged over about 0.1 eV, so beside a steep edge they take in its tail.", "The rest of the states lies in shells that aren't named, such as most elements' outer s, or in no orbital, as between the atoms. Most metals' empty p shells aren't projected on, so their neighbours' counts and shares take in part of that weight.", "The d shell of Y is wide enough to take in part of the neighbours' states, so its weight in the filled states and at the Fermi level can be too high.", "These states are calculated without spin–orbit coupling, which would split Ir 5d."], "values": {"filled_shells": {"Y 4d": {"electrons_per_atom": 2.0, "centre_eV": -2.08, "lower_mark_eV": -3.7, "upper_mark_eV": -0.4}, "Ru 4d": {"electrons_per_atom": 7.6, "centre_eV": -1.4, "lower_mark_eV": -3.1, "upper_mark_eV": -0.6}, "Ir 5d": {"electrons_per_atom": 8.1, "centre_eV": -2.39, "lower_mark_eV": -3.1, "upper_mark_eV": -1.2}}, "states_at_the_fermi_level_per_eV_per_atom": 0.46, "mean_states_per_eV_per_atom_in_ranges_from_the_fermi_level": {"−1.5 to 0 eV": 1.13, "−0.3 to 0 eV": 0.54, "0 to 0.3 eV": 0.43, "0 to 1.5 eV": 0.4}, "shares_at_the_fermi_level_percent": {"Y 4d": 59, "Ru 4d": 12, "Ir 5d": 8, "the rest": 21}, "states_at_the_fermi_level_per_eV_per_atom_of_its_element": {"Y 4d": 0.47, "Ru 4d": 0.39, "Ir 5d": 0.13}}, "structure": {"cell": {"a": 4.803, "c": 23.44}, "sites": [["Y", "6c", 0, 0, 0.125], ["Y", "6c", 0, 0, 0.3758], ["Ru", "3a", 0, 0, 0], ["Ir", "6c", 0, 0, 0.2504]], "relaxed_in": "r²SCAN", "starting_structure": "a calculated one from the Alexandria database"}, "ground_state": {"method": "r²SCAN", "program": "our DFT code", "energy_above_hull_meV_per_atom": 19, "magnetic_order": "none"}, "notes_on_the_results": {"notes": ["Within 1.5 eV of the Fermi level the density of states, per eV and atom and averaged over about 0.1 eV, is highest (1.97) at −1.15 eV. It stays above half of that from −1.48 to −0.58 eV. Within 1.5 eV of the Fermi level it is lowest (0.30) at +1.30 eV."]}, "run_times": {"this_property": ["Our DFT code, r²SCAN single point with density of states (7 atoms, 9×9×9 k-mesh, 16×16×16 k-mesh for the density of states): 19 s on 16 vCPUs (AMD EPYC)."]}}